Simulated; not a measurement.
{"formula": "Ca3Pd2Al9", "space_group": "Immm", "property": "electric field gradients and quadrupole couplings", "method": {"name": "r²SCAN", "program": "our DFT code", "known_error": "In our tests on 74 crystals, 83 quadrupole couplings of various elements lay typically 10% from the measured ones, and within 25% four times in five, though small ones can be far off."}, "notes": ["The gradients are for atoms at rest. Vzz is the tensor's principal value of largest size. A coupling is the size of eQVzz/h, for the isotope's tabulated quadrupole moment Q (Stone, IAEA, INDC(NDS)-0833, 2021). A site's number counts its element's sites in the structure's order.", "The gradient at Pd is what is left of large parts that cancel. In our repeats of gradients over 0.3 × 10²¹ V/m² that passed our other checks, our DFT code's and VASP's sizes differed by over a quarter at 3 of 36 sites of Pd and 12 of 55 of Pt."], "caution": "Some of these results are doubtful; see the notes after them.", "structure": {"cell": {"a": 4.349, "b": 9.939, "c": 12.486}, "sites": [["Ca", "2a", 0, 0, 0], ["Ca", "4i", 0, 0, 0.2995], ["Pd", "4h", 0, 0.1899, 0.5], ["Al", "2d", 0.5, 0, 0.5], ["Al", "8l", 0, 0.2827, 0.1281], ["Al", "8l", 0, 0.3621, 0.3439]], "relaxed_in": "r²SCAN", "starting_structure": "a calculated one from the Alexandria database"}, "values": {"sites": {"Ca1": {"Vzz_1e21_V_per_m2": -1.29, "asymmetry": 0.41, "isotope": "43Ca", "quadrupole_coupling_size_MHz": 1.27, "highest_NQR_line_MHz": 0.268}, "Ca2": {"Vzz_1e21_V_per_m2": -0.91, "asymmetry": 0.6, "isotope": "43Ca", "quadrupole_coupling_size_MHz": 0.898, "highest_NQR_line_MHz": 0.185}, "Pd": {"Vzz_1e21_V_per_m2": -3.23, "asymmetry": 0.86, "isotope": "105Pd", "quadrupole_coupling_size_MHz": 51.5, "highest_NQR_line_MHz": 13.9}, "Al1": {"Vzz_1e21_V_per_m2": -0.52, "asymmetry": 0.08, "Vzz_axis": "along b", "isotope": "27Al", "quadrupole_coupling_size_MHz": 1.84, "highest_NQR_line_MHz": 0.551}, "Al2": {"Vzz_1e21_V_per_m2": 1.67, "asymmetry": 0.09, "Vzz_axis": "at 79° to its shortest bond (to Al)", "isotope": "27Al", "quadrupole_coupling_size_MHz": 5.93, "highest_NQR_line_MHz": 1.78}, "Al3": {"Vzz_1e21_V_per_m2": 1.41, "asymmetry": 0.35, "Vzz_axis": "at 81° to its shortest bond (to Pd)", "isotope": "27Al", "quadrupole_coupling_size_MHz": 5.0, "highest_NQR_line_MHz": 1.47}}}, "ground_state": {"method": "r²SCAN", "program": "our DFT code", "energy_above_hull_meV_per_atom": 66, "magnetic_order": "none"}, "notes_on_the_results": {"notes": ["At Al1, a coarser mesh of k-points changes the gradient by 14%.", "By Löwdin's projections, Al1's p orbital along the axis of Vzz holds 0.74 electrons, and the two across it 0.80 each on average; Al2's p orbital along the axis of Vzz holds 0.69 electrons, and the two across it 0.82 each on average; Al3's p orbital along the axis of Vzz holds 0.73 electrons, and the two across it 0.80 each on average. These counts move charge from anions to cations, so they compare only between sites with like neighbours, and to about 0.03 electron. In our tests an imbalance of under 0.2 electron followed the gradient poorly.", "At Ca1, Ca2 and Pd, a coarser mesh of k-points may change the gradient by up to a quarter, or by 0.04 × 10²¹ V/m² where it is small.", "Where the asymmetry is near 1, Vzz's sign and axis say little."]}, "run_times": {"this_property": ["Our DFT code, r²SCAN single point with electric field gradients, 2 runs (14 atoms): 11 s (375 k-points) and 12 s (675 k-points) on 16 vCPUs.", "Our DFT code, r²SCAN single point (14 atoms, 375 k-points): 13 s on 16 vCPUs (AMD EPYC).", "Together these used 9.6 vCPU-minutes."]}}